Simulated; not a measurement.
{"material": "amorphous Si₃₀Ge₂₉Se₂₂S₁₉", "nominal_atomic_percent": {"Ge": 29.0, "S": 19.0, "Se": 22.0, "Si": 30.0}, "how_its_cells_were_made": "A learned potential (a NEP) cooled 6 melts of about 100 atoms (starting temperature 1200 K) at 0.7 K/ps, under 0.3 GPa, and another, PET-MAD, annealed them. VASP, in r²SCAN+rVV10 without spin, then relaxed each glass's atoms and volume at 0 K. The melts were cooled under a load, which was chosen to bring six trial glasses near their measured densities. So fast a quench leaves more disorder than a real glass has, and the composition may really crystallise or unmix.", "cells": 6, "density": {"method": "The volume that VASP's r²SCAN+rVV10 gave after the learned potential's quench.", "known_error": "It was about 4% under the measured density in 32 chalcogenide glasses and films.", "g_per_cm3": 3.52}, "thermal_conductivity": {"method": "Calculated by the harmonic theory of Allen and Feldman, in r²SCAN+rVV10 without spin, by our plane-wave PAW DFT code. That relaxed each cell's atoms again at its volume, to 0.003 eV/Å, and found its force constants by perturbation theory, at 300 eV and Γ. They were interpolated to 4×4×4 wavevectors, with the long-ranged forces of the Born charges. Those forces are left out in cells 1 and 2, where the filled and empty levels at that k-point, which may be a defect's, lie within 0.5 eV, and the levels there are smeared by 0.05 eV. A mode's diffusivity sums its couplings to the others by the heat flux, and we gave that sum's delta function a Gaussian's standard deviation of 0.61 to 0.63 meV, which is four spacings of the lower half of the modes. The modes have Bose–Einstein statistics, and the structure is frozen at every temperature. Anharmonicity, the long free paths of sound waves, any electrons' heat and a film's interfaces are left out.", "known_error": "It usually reads low, and it failed its check on changes. For about 35 chalcogenide glasses and films at room temperature, it gave a median of about 0.75 of the measured value, and 0.6 to 1.15 for eight in ten. Most bulk selenides read about 0.7, as did Ge₂Sb₂Te₅, the best-measured film, while one laboratory's films and two Te-rich glasses mostly read high. It followed the changes among bulk Ge–Ga–Se glasses, but among like tellurides it did worse than assuming none. Other temperatures are unchecked, and many such glasses soften or crystallise below 600 K.", "numerical_tests": "In tests on about ten chalcogenide cells, another k-point moved the value at 300 K by up to 4%, and the recommended 500 eV by about 1% at most. Leaving out the Born charges' forces lowered it by 2 to 6%. VASP's force constants, with our own sum, gave 7% more in one cell. Twice the atoms moved GeSe₂'s by −1 ± 3%.", "at_300_k_w_per_m_k": 0.24, "its_standard_error_over_the_cells": 0.007, "by_cell_at_300_k_w_per_m_k": {"1": 0.221, "2": 0.25, "3": 0.237, "4": 0.269, "5": 0.236, "6": 0.229}, "thermal_diffusivity_at_300_k_mm2_per_s": 0.165, "by_temperature_w_per_m_k": {"100 K": 0.197, "150 K": 0.22, "200 K": 0.231, "250 K": 0.237, "300 K": 0.24, "400 K": 0.244, "500 K": 0.246, "600 K": 0.247}}, "minimum_thermal_conductivity": {"method": "Cahill and Pohl's formula, for comparison, with the speeds of sound from Voigt's averages of VASP's r²SCAN+rVV10 elastic constants. For those a learned potential proposed how the ions follow a strain.", "known_error": "It reads high. For about 35 chalcogenides, the value at 300 K was a median 1.3 times the measured one, and 1.1 to 2.1 for eight in ten. Such cells' Young's moduli average about 14% under the measured ones, so the speeds are probably a little low.", "longitudinal_and_transverse_speeds_km_per_s": [3.74, 2.15], "at_300_k_w_per_m_k": 0.5, "at_high_temperature_w_per_m_k": 0.52}, "thermodynamics": {"method": "Our harmonic sums over the same r²SCAN+rVV10 modes of our DFT code, at constant volume.", "known_error": "They weren't checked against measurements. They leave out anharmonicity, expansion, the glass transition and the configurational entropy.", "heat_capacity_j_per_g_k": {"100 K": 0.245, "150 K": 0.319, "200 K": 0.366, "250 K": 0.396, "300 K": 0.415, "400 K": 0.437, "500 K": 0.449, "600 K": 0.455}, "vibrational_entropy_at_300_k_j_per_k_and_mole_of_atoms": 30.7, "zero_point_energy_mev_per_atom": 42.4}, "vibrations": {"method": "Our sums over the same harmonic r²SCAN+rVV10 modes and Allen–Feldman diffusivities of our DFT code, with the cells pooled. A participation ratio is 1 where all atoms share a mode's energy equally.", "known_error": "They weren't checked against measurements. In four cells of various glasses, VASP's wavenumbers agreed within about 5 cm⁻¹ (root mean square). So small a cell describes the lowest band poorly, and overstates a localised mode's participation ratio.", "columns": ["per cent of the modes", "their mean diffusivity in mm²/s", "per cent of the conductivity at 300 K", "their mean participation ratio at Γ", "per cent of the infrared intensity at Γ, by the Born charges of cells 3, 4, 5 and 6"], "by_wavenumber_per_cm": {"0 to 50": [6.0, 0.525, 21.5, 0.27, 0.5], "50 to 100": [18.4, 0.286, 35.9, 0.39, 3.1], "100 to 150": [16.3, 0.2, 21.9, 0.41, 4.6], "150 to 200": [11.7, 0.13, 9.9, 0.33, 5.5], "200 to 250": [9.4, 0.085, 5.0, 0.25, 5.9], "250 to 300": [8.0, 0.044, 2.1, 0.16, 6.0], "300 to 350": [5.7, 0.027, 0.9, 0.11, 9.0], "350 to 400": [6.6, 0.024, 0.8, 0.08, 12.6], "400 to 450": [6.5, 0.024, 0.8, 0.08, 18.4], "450 to 500": [6.1, 0.03, 0.8, 0.09, 18.7], "500 to 550": [4.1, 0.016, 0.3, 0.06, 12.3], "550 to 600": [1.2, 0.007, 0.0, 0.04, 3.1]}}, "dielectric_response": {"method": "Perturbation theory in r²SCAN+rVV10 by our DFT code, on one shifted k-point, with the ions' part from the harmonic modes at Γ. One soft mode can dominate that part in a cell, so these are medians over cells 3, 4, 5 and 6.", "known_error": "These weren't checked against measurements, and defect levels in a quenched cell's gap can inflate them. In 99 chalcogenide cells the electronic constant was a median 6% above that of a method in VASP, and the static one 9%. In cells 3, 4, 5 and 6, the program warned that the k-points may be too few for this response.", "electronic_dielectric_constant": 9.32, "static_dielectric_constant": 12.3, "mean_born_charges_e": {"Ge": 0.89, "S": -1.78, "Se": -1.53, "Si": 1.44}}, "run_times": ["r²SCAN+rVV10 relaxation, perturbation theory and Allen–Feldman sums in our DFT code, 2 runs (100 atoms): 414 to 569 s each on 16 vCPUs (AMD EPYC).", "r²SCAN+rVV10 relaxation, perturbation theory with a field and Allen–Feldman sums in our DFT code, 4 runs (100 atoms): 529 to 663 s each on 16 vCPUs (AMD EPYC, Intel Xeon)."]}